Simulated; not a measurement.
{"property": "XPS core-level shifts at a defect", "host": "4H-SiC", "formula": "SiC", "space_group": "P6_3mc", "defect": "N on a site of C next to P on a site of Si", "symbol": "N_C–P_Si(0)", "charge": 0, "series": ["Core-level shifts of N in 4H-SiC", "Core-level shifts of P in 4H-SiC", "Core-level shifts of the host's atoms around a guest on a site of C next to P on a site of Si in 4H-SiC"], "method": "Every value is calculated by DFT, and not measured, in the plane-wave PAW program VASP 6.6.1. The cell has 160 sites, on a lattice from r²SCAN in our DFT code, with one mean-value k-point, a cutoff of 410 eV and the PAW files C, N, P_GW and Si_GW. The start is the lowest state of this charge in an earlier search of many sites, shapes and spins, in r²SCAN and HSE06. Its relaxation is in the meta-GGA r²SCAN, as a closed shell. That state's bonds, charges and core levels are used to choose at most three atoms, within 5.5 Å of the defect. On that structure, r²SCAN, the screened hybrid HSE06 and the GGA PBEsol give each one's binding energy as the difference of two total energies (ΔSCF), without and with a whole core hole. Its electron leaves the cell, the valence electrons relax, and the atoms and the other core electrons are held. The hole has no spin, and there is no spin–orbit coupling. Such an energy holds a constant of the PAW file, so only its shift is given, from a reference in the same supercell. Our own code aligns each cell with the perfect one by its far atoms' core levels, and takes out the potential of a charged defect's images, as Kumagai and Oba's point charges (Phys. Rev. B 89, 195205) in the crystal's calculated static permittivity. Bader charges are from critic2, with the smooth valence density summed in the whole density's basins, so they can differ from all-electron ones. The warm-ups start from neutral atoms' density, which in a charged cell draws a harmless warning from VASP's mixer (BRMIX).", "definitions": "A positive shift is to a higher binding energy. It's that between two peaks of one sample, with one Fermi level, in the limit of few defects. A defect that moves the Fermi level also moves all the peaks together, which isn't counted. A charged defect's own potential is counted, with no screening by free carriers or by a nearby defect of the other sign. The initial-state part is from the Kohn–Sham core level in the ground state, and the screening part is the rest, which is negative where the electrons screen the hole better than at the reference. The final state is the one that an SCF with a closed shell reached, and there are no satellites, widths or intensities. Few atoms lie beside a dilute defect, so a shift doesn't show that its peak could be seen. A small v is a vacancy.", "lab_check": "This method missed its lab check, whose mark was a mean miss of 25%. On 36 shifts of a host's atom with one or two known bonds changed, r²SCAN's mean miss was 0.63 eV, or 56% of the measured shifts' mean size (59% in HSE06 and 52% in PBEsol). Of the 34 that were measured at 0.3 eV or more, it gave 33 the right sign and 1 almost no shift, but it gave the smaller shift of Si–H in silicon the wrong sign. All are lines of O, C, Si, Ge or As, so no metal's line was checked, and none was measured at a lone defect in a bulk crystal. They are of the same bond at a surface, at an interface or in a film, where its strain, screening and charge differ. Our shift was too large in 13 of the 14 where our defect was charged (mostly O–H), and too small in 15 of the 22 where it was neutral. On 6 shifts between two forms of a guest, mostly in heavily doped or implanted samples, r²SCAN's mean miss was 2.55 eV (89%), with every sign right. Most of that miss is from two shifts in SiO₂ between forms of opposite charge, which it made about 2.5 times too large.", "known_error": "In our tests in r²SCAN, a cell about twice as large moved 35 shifts at 16 charged defects by a mean 0.02 eV (1.5% of their mean size) and at most 0.08, and 12 shifts at 6 neutral ones by a mean 0.04 eV (6%) and at most 0.15, at a deep defect in silicon. A cutoff of 600 eV with harder PAW files for the light elements moved 20 shifts by a mean 0.01 eV (0.7%). Like atoms' core levels in the perfect cells differ by up to 0.04 eV, and mostly by under 0.01, so a shift of under 0.1 eV means little. Searching 61 defects again, with three times the random moves, found a lower state at 7 of their 183 stable charges (4%).", "notes": ["In our tests on a few gas molecules, the frozen core of this PAW file for P made P 2p shifts about 8% larger than all-electron ΔSCF's in PySCF."], "lines": [{"line": "N 1s", "atom": "N1", "which": "the defect's own N", "neighbours_in_r²SCAN": "3 Si at 1.78 Å", "Bader_charge_in_r²SCAN_e": -2.27, "against": "the line of N_C(+1) in the same crystal", "shift_eV": {"r²SCAN": -1.88, "HSE06": -1.92, "PBEsol": -1.78}, "agreement_between_methods": "The three methods agree on the sign. They span 0.14 eV, or 8% of their mean size.", "parts_in_r²SCAN_eV": {"initial_state": -2.08, "screening": 0.2}, "alignment_and_images_included_in_r²SCAN_eV": -0.33, "reference_sites_in_r²SCAN": [{"neighbours": "4 Si at 1.91 to 1.92 Å", "Bader_charge_e": -2.29}]}, {"line": "P 2p", "atom": "P2", "which": "the defect's own P", "neighbours_in_r²SCAN": "3 C at 1.80 to 1.81 Å and 3 Si at 2.50 to 2.52 Å", "Bader_charge_in_r²SCAN_e": 1.32, "against": "the line of P_Si(+1) in the same crystal", "shift_eV": {"r²SCAN": -2.17, "HSE06": -2.25, "PBEsol": -2.0}, "agreement_between_methods": "The three methods agree on the sign. They span 0.25 eV, or 12% of their mean size.", "parts_in_r²SCAN_eV": {"initial_state": -1.87, "screening": -0.3}, "alignment_and_images_included_in_r²SCAN_eV": -0.33, "reference_sites_in_r²SCAN": [{"neighbours": "4 C at 1.82 Å", "Bader_charge_e": 2.33}]}, {"line": "C 1s", "atom": "C8", "which": "the C whose bonds the defect changes most, or one of several such, which is on or near a site of its own, 1.8 Å from the nearest part of the defect", "neighbours_in_r²SCAN": "1 P at 1.81 Å and 3 Si at 1.88 to 1.91 Å", "Bader_charge_in_r²SCAN_e": -2.49, "against": "the line of C on the same kind of site in the perfect crystal", "shift_eV": {"r²SCAN": 0.56, "HSE06": 0.56, "PBEsol": 0.54}, "shift_from_the_mean_line_of_all_its_sites_eV": {"r²SCAN": 0.54, "HSE06": 0.53, "PBEsol": 0.52}, "agreement_between_methods": "The three methods agree on the sign. They span 0.02 eV, or 4% of their mean size.", "parts_in_r²SCAN_eV": {"initial_state": 0.67, "screening": -0.11}, "alignment_and_images_included_in_r²SCAN_eV": 0.01, "reference_sites_in_r²SCAN": [{"is_this_atom's": true, "share": 0.5, "neighbours": "4 Si at 1.88 to 1.90 Å", "Bader_charge_e": -2.73, "shift_from_the_mean_eV": -0.03}, {"share": 0.5, "neighbours": "4 Si at 1.89 Å", "Bader_charge_e": -2.73, "shift_from_the_mean_eV": 0.03}]}], "structure_in_r²SCAN": {"shape": "One N lies on a 4-fold site of C, with 3 Si at 1.78 Å. One P lies 0.74 Å from a 4-fold site of Si, with 3 C at 1.80 to 1.81 Å and 3 Si at 2.50 to 2.52 Å. Those two atoms are 2.90 Å apart. The site of C that holds N is of kind 1 of 2, which has 4 Si at 1.88 to 1.90 Å in the perfect crystal. The site of Si that holds P is of kind 1 of 2, which has 4 C at 1.88 to 1.89 Å in the perfect crystal.", "largest_force_eV_per_Å": 0.01, "triplet_above_the_closed_shell_at_this_structure_and_k_point_eV": 1.9, "nearest_and_most_shifted_atoms": {"columns": "atom, x, y and z (Å from the defect's middle), Bader charge (e), and initial-state shift (eV; C 1s, N 1s, P 2p and Si 2p) from its own site in the perfect crystal, or for one of the defect's own atoms from its reference", "rows": ["N1 1.184 0.683 -0.489 -2.27 -2.08", "P2 -1.184 -0.683 0.489 +1.32 -1.87", "Si3 0.997 0.575 -2.256 +2.81 +0.29", "Si4 0.997 2.317 0.196 +2.81 +0.31", "Si5 2.506 -0.295 0.196 +2.82 +0.31", "C6 -2.140 0.563 -0.400 -2.49 +0.65", "C7 -0.578 -0.334 2.153 -2.50 +0.63", "C8 -0.582 -2.136 -0.397 -2.49 +0.67", "Si9 -2.155 -1.245 2.728 +2.72 +0.02", "Si10 -3.666 -0.371 0.259 +2.73 +0.01", "Si11 -2.152 -2.993 0.259 +2.73 +0.01", "C12 2.515 3.240 -0.396 -2.74 -0.08", "C13 4.064 0.557 -0.396 -2.74 -0.08", "C14 2.503 -0.333 -2.913 -2.74 +0.01", "C15 0.964 2.333 -2.913 -2.74 +0.01", "C16 -3.686 -2.131 -0.409 -2.73 -0.09", "C17 -0.553 -0.320 -2.879 -2.72 +0.16", "C18 -2.136 -1.233 4.647 -2.73 -0.17"]}, "references": {"N_C(+1)": "One N lies on a 4-fold site of C, with 4 Si at 1.91 to 1.92 Å. The site of C that holds N is of kind 1 of 2, which has 4 Si at 1.88 to 1.90 Å in the perfect crystal.", "P_Si(+1)": "One P lies on a 4-fold site of Si, with 4 C at 1.82 Å. The site of Si that holds P is of kind 1 of 2, which has 4 C at 1.88 to 1.89 Å in the perfect crystal."}, "primitive_cell_Å": ["3.0779 0.0000 0.0000", "-1.5390 2.6655 0.0000", "0.0000 0.0000 10.0772"], "supercell_matrix": [[0, 4, 0], [2, -1, -1], [-5, -2, 0]], "nearest_image_Å": 12.3}, "run_times": ["r²SCAN relaxation in VASP, with core levels and a triplet's single point, 3 runs (160 atoms): 224 to 338 s each on 16 vCPUs (AMD EPYC, Intel Xeon).", "r²SCAN relaxation of the perfect cell in VASP, with core levels and Bader charges (160 atoms): 369 s on 16 vCPUs (AMD EPYC).", "r²SCAN single point in VASP, and its Bader charges in critic2, 4 runs (160 atoms): 228 to 301 s each on 16 vCPUs (AMD EPYC).", "r²SCAN single points without a core hole and with each, in VASP, from a semilocal warm-up, 4 runs (160 atoms): 234 to 1,159 s each on 16 vCPUs (AMD EPYC, Intel Xeon).", "HSE06 single point without a core hole, in VASP, from a semilocal warm-up, 4 runs (160 atoms): 466 to 729 s each on 16 vCPUs (AMD EPYC).", "HSE06 single point with a core hole, in VASP, from a semilocal warm-up, 7 runs (160 atoms): 474 to 755 s each on 16 vCPUs (AMD EPYC).", "PBEsol single points without a core hole and with each, in VASP, from a semilocal warm-up, 4 runs (160 atoms): 174 to 410 s each on 16 vCPUs (AMD EPYC).", "PBEsol single point without a core hole, in VASP, from a semilocal warm-up (160 atoms): 72 s on 16 vCPUs (AMD EPYC)."]}